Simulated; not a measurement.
{"formula": "TlHfH2Cl8", "space_group": "C2/m", "property": "magnetic ground state among collinear orders", "method": {"name": "r²SCAN+rVV10", "program": "dft", "known_error": "On oxides and halides that come out as metals without a U in our tests, it told rightly whether a magnet has a net moment or is an antiferromagnet in 25 of 44, and gave moments to 32 of 38 that have no magnetic order. Its competing phases and elements may have used any of our builds. Put on one zero, their energies agreed within 0.13 meV per atom in nine of ten, but about one magnetic run in fifty ended in another state."}, "notes": ["The values leave out spin–orbit coupling."], "caution": "Some of these results are doubtful; see the notes after them.", "values": {"magnetic_order": "none", "kind_of_order_is_decided_in_this_method": true, "net_moment_μB_per_formula_unit": 0.0}, "structure": {"cell": {"a": 10.38, "b": 7.389, "c": 7.75, "beta": 93.5}, "sites": [["Tl", "2a", 0, 0, 0], ["Hf", "2c", 0, 0, 0.5], ["H", "4i", 0.2673, 0, 0.7962], ["Cl", "4i", 0.234, 0, 0.5275], ["Cl", "4i", 0.2837, 0, 0.9676], ["Cl", "8j", 0.0023, 0.2379, 0.2771]], "relaxed_in": "r²SCAN+rVV10", "starting_structure": "a calculated one from the Alexandria database"}, "ground_state": {"method": "r²SCAN+rVV10", "program": "dft", "energy_above_hull_meV_per_atom": 64}, "notes_on_the_results": {"notes": ["The crystal's relaxation moved far from the starting structure.", "The crystal's relaxation began in space group P-1 with 12 atoms in the primitive cell, and ended within 0.03 Å of the higher symmetry of space group C2/m.", "No lower state came from starting with parallel spins. The relaxation ended with a net 0.08 μB in its cell of 12 atoms, which counts as only a trace, so the final run had no spin.", "The ground state's Fermi level lies about 0.5 eV above a gap of about 0.5 eV, with 1 electron between them for every 12 atoms, and about 0.5 eV below a gap of about 2.8 eV, with 1 hole between them for every 12 atoms.", "In our runs, under 1% of the halogen-rich crystals that began from a measured structure were metals without moments. So the real crystal may distort, split its valences or take moments, and have a gap, though HSE06 seldom opened one in such a metal's own structure."]}}